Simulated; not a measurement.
{"formula": "GeSi7", "space_group": "P-43m", "property": "vacancy", "of": {"defect": "Si vacancy", "site": ["Si", "4e", 0.2525, 0.2525, 0.2525], "charge": 0}, "method": {"name": "r²SCAN supercell, relaxed in a fixed cell", "program": "dft", "known_error": "In 25 pure metals the vacancy's energy was 0.3 eV from the measured one on average and up to 1.1 eV off, and five vacancies other than O's in compounds with a gap were 0.2 to 1.1 eV too low; no alloy or metallic compound was checked, and of magnetic compounds only two oxides, whose O vacancies were 0.3 and 0.9 eV too high."}, "notes": ["It is in a supercell of 64 atoms that repeats every 10.9 Å.", "Only the neutral defect was calculated, though in a crystal with a gap a charged one may cost less.", "An element's sites are numbered in the order in which the structure lists them."], "caution": "Some of these results are doubtful; see the notes after them.", "values": {"formation_energy_with_its_atom_put_in_its_element_eV": 3.84, "the_same_with_no_atom_moved_eV": 3.95, "element_as": "Si (space group Fd-3m)", "change_of_net_moment_muB": 0.0}, "structure": {"cell": {"a": 5.469}, "sites": [["Ge", "1a", 0, 0, 0], ["Si", "3c", 0, 0.5, 0.5], ["Si", "4e", 0.2525, 0.2525, 0.2525]], "relaxed_in": "r²SCAN", "starting_structure": "a calculated one from the Materials Project"}, "ground_state": {"method": "r²SCAN", "program": "dft", "energy_above_hull_meV_per_atom": 4, "magnetic_order": "none"}, "notes_on_the_results": {"notes": ["Of the sites that DFT relaxed, the cheapest is Si2.", "Relaxing moves the nearest atoms: 3 Si by 0.06 Å inwards on average; 1 Ge by 0.27 Å inwards.", "The crystal's gap in r²SCAN is 0.59 eV, and the vacancy leaves 1.9 empty states in it, about 0.4 eV above the valence band.", "A learned potential (PET-OMat) gave DFT its first guesses, and found no other low minimum by pushing the atoms around this vacancy. Also relaxed: Si1, 0.17 eV higher (its largest move is Si's 0.33 Å).", "The crystal lies above a mixture that has elemental Si, so Si's chemical potential in it may be above the element's, which would raise the energy by as much.", "The remaining notes are on the crystal's structure and ground state.", "At its size, the gap in r²SCAN is typically 20 to 40% too narrow, by our tests, and can be under half the real one."]}, "run_times": {"this_property": ["The learned potential PET-OMat, relaxations of a supercell with a vacancy (63 atoms, 2 defect positions): 40 s on 16 vCPUs (AMD EPYC).", "r²SCAN relaxation in a fixed cell, 3 runs (3×3×3 k-mesh): from 29 s (64 atoms, 4 steps) to 36 s (63 atoms, 5 steps) on 16 vCPUs (AMD EPYC), summing to 1.7 min.", "r²SCAN relaxation in a fixed cell (63 atoms, 3×3×3 k-mesh, 9 steps): 3.1 min on 4 vCPUs (Intel Xeon Platinum 8488C).", "r²SCAN single point, 5 runs (63 atoms): from 26 s (32 k-points) to 91 s (3×3×3 k-mesh, spin-polarised) on 16 vCPUs (AMD EPYC), summing to 4.8 min.", "r²SCAN single point, 5 runs: from 4 s (8 atoms, 6×6×6 k-mesh) to 2.1 min (63 atoms, 3×3×3 k-mesh, spin-polarised) on 4 vCPUs, summing to 5.9 min.", "Together these used 2.5 vCPU-hours.", "Its runs, timed or not, include those on the perfect crystal, but not any shared ones behind its element's energy."]}}